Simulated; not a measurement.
{"formula": "CrV2MoO6", "space_group": "R3", "property": "spontaneous polarisation and its reversal", "method": {"name": "r²SCAN+U (U = 1 eV on Cr, 1 eV on V and 2.7 eV on Mo), with a search for a non-polar structure from which the Berry phase could be followed, at 0 K", "program": "Our DFT code, with our own scripts for that search", "known_error": "The search can miss a real ferroelectric, as in our tests it did NaNO₂, which reverses by turning its groups."}, "notes": ["The remaining notes are on the crystal's structure and ground state.", "In r²SCAN+U, our DFT code puts Mo₂O₃, of which our lists have no measured sample, 0.2 eV per Mo below a mixture of Mo and MoO₂, with the metal at its fitted energy. VASP, whose U acts on other orbitals, puts it 0.1 eV above. So the energy of a reaction in which trivalent Mo changes its valence is unsure by a few tenths of an eV per Mo, which can bear on the energy above the hull.", "The gap in r²SCAN+U may be too narrow, but a U on Mo or W can also open a gap in a crystal that is really a metal.", "r²SCAN+U can choose the wrong magnetic order, or give one to a crystal that really has none."], "structure": {"cell": {"a": 5.084, "c": 14.056}, "sites": [["Cr", "3a", 0, 0, 0], ["V", "3a", 0, 0, 0.1971], ["V", "3a", 0, 0, 0.6958], ["Mo", "3a", 0, 0, 0.4992], ["O", "9b", 0.0176, 0.3495, 0.2661], ["O", "9b", 0.0423, 0.6806, 0.7618]], "relaxed_in": "r²SCAN+U (U = 1 eV on Cr, 1 eV on V and 2.7 eV on Mo)", "starting_structure": "a calculated one from the Alexandria database"}, "values": {"spontaneous_polarisation_μC_per_cm2": null, "switching_barrier_upper_bound_meV_per_atom": null, "polar_well_depth_upper_bound_meV_per_atom": null, "ideal_switching_field_upper_bound_MV_per_cm": null}, "ground_state": {"method": "r²SCAN+U", "program": "our DFT code", "energy_above_hull_meV_per_atom": 15, "magnetic_order": "antiferromagnetic"}, "notes_on_the_results": {"notes": ["No polarisation is given. It would be the change from a non-polar structure that lies halfway between the crystal and a copy with its whole polarisation reversed. No such structure was found in the crystal's own cell that the atoms could reach by moving directly, without colliding. A non-polar structure that leads to no such copy may still lie nearby. Each atom is taken straight to a nearby place of its kind in the reversed copy, so routes on which a group turns far, and most on which layers slide, aren't tried. Nor are those in which spins turn over, or electrons hop between atoms."]}}